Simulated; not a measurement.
{"material": "amorphous Ta₇₄Si₂₆", "nominal_atomic_percent": {"Si": 26.0, "Ta": 74.0}, "how_its_cells_were_made": "The learned potential PET-MAD-S 1.6 cooled 6 melts of about 100 atoms (starting temperature 3200 to 3400 K) at 36 to 38 K/ps, with its pressure corrected to DFT's, to 45% of their starting temperature, and then to 300 K in a few ps. VASP, in r²SCAN at one k-point, without spin, then relaxed each glass's atoms and volume at 0 K. So fast a quench leaves more disorder than a real glass has, and the composition may really crystallise or unmix.", "cell": "Number 5 of 6. One cell's values scatter about the glass's.", "atoms_in_the_cell": {"Si": 26, "Ta": 74}, "structure": {"method": "A learned potential's quench, relaxed in r²SCAN by VASP.", "cubic_cell_side_angstrom": 11.944, "positions_angstrom": {"Si": [[11.49, 3.59, 5.99], [10.34, 9.06, 9.0], [9.06, 11.53, 8.75], [7.09, 6.43, 6.95], [9.48, 1.66, 10.22], [5.52, 0.8, 9.44], [0.55, 0.73, 8.9], [4.74, 11.09, 6.01], [8.0, 4.88, 4.74], [4.55, 6.23, 9.82], [2.99, 0.14, 1.62], [11.06, 6.86, 1.86], [6.06, 10.18, 10.16], [9.15, 10.88, 0.86], [10.23, 8.17, 3.83], [9.05, 3.1, 2.81], [0.62, 2.96, 1.04], [9.35, 6.46, 11.71], [3.17, 6.99, 5.71], [1.65, 7.87, 10.68], [1.02, 8.83, 6.72], [1.64, 9.88, 3.02], [11.48, 4.73, 8.68], [6.99, 2.71, 10.31], [5.33, 4.43, 11.32], [4.54, 2.19, 4.55]], "Ta": [[8.38, 9.24, 10.57], [2.09, 5.27, 9.33], [6.45, 3.29, 3.26], [11.59, 2.94, 3.42], [5.94, 7.66, 2.07], [1.4, 0.89, 11.68], [10.47, 2.13, 7.94], [4.16, 11.42, 11.39], [3.02, 7.91, 8.27], [0.21, 7.3, 8.66], [5.69, 6.04, 4.54], [8.62, 8.35, 1.5], [6.24, 3.64, 6.27], [9.35, 4.17, 10.2], [1.36, 5.17, 2.32], [6.71, 11.07, 7.69], [7.66, 0.94, 1.89], [11.1, 8.55, 11.43], [11.27, 10.81, 7.57], [6.64, 6.69, 11.54], [4.47, 5.55, 7.35], [6.54, 10.17, 0.82], [4.11, 8.69, 11.11], [10.44, 4.41, 1.16], [11.9, 2.86, 10.41], [5.26, 1.9, 0.23], [0.2, 5.69, 11.38], [4.41, 1.48, 7.05], [2.97, 1.2, 9.51], [3.0, 9.4, 5.15], [5.28, 0.31, 2.67], [9.12, 11.74, 6.15], [2.0, 2.61, 5.1], [6.86, 5.0, 9.09], [3.95, 9.67, 1.92], [11.85, 1.01, 5.69], [1.6, 10.31, 9.52], [10.55, 7.74, 6.4], [2.91, 2.6, 2.38], [3.34, 6.27, 0.17], [1.55, 2.94, 7.79], [5.43, 8.42, 6.39], [1.48, 10.28, 0.36], [3.45, 4.69, 4.48], [8.36, 9.02, 7.18], [5.83, 9.76, 4.06], [4.8, 4.83, 1.85], [7.63, 3.64, 0.63], [10.3, 1.55, 0.77], [1.43, 7.84, 1.31], [8.01, 5.77, 2.31], [8.49, 10.23, 3.56], [7.61, 0.19, 11.0], [9.95, 0.51, 3.51], [4.15, 10.49, 8.48], [4.64, 3.35, 9.09], [6.18, 7.95, 8.94], [0.62, 0.5, 2.54], [2.08, 11.54, 6.92], [1.07, 5.61, 6.47], [10.5, 5.44, 4.22], [0.8, 7.45, 4.18], [6.74, 0.78, 5.11], [2.93, 0.03, 4.26], [2.77, 3.61, 11.6], [7.63, 1.93, 8.0], [3.5, 7.26, 3.15], [9.25, 4.81, 7.1], [11.69, 10.25, 4.81], [11.19, 9.74, 2.09], [9.12, 6.81, 9.09], [7.95, 7.56, 4.65], [9.11, 2.58, 5.4], [10.87, 11.39, 10.62]]}}, "density": {"method": "The volume that VASP's r²SCAN gave after the learned potential's quench.", "known_error": "Against 31 measured amorphous metals it was 3% high on average, and its root-mean-square error in a change was 9%.", "g_per_cm3": 13.8}, "resistivity": {"method": "Calculated by the Kubo–Greenwood formula, in r²SCAN without spin, by our plane-wave PAW DFT code, at 500 eV on a shifted 3×3×3 mesh. The formula's delta function is broadened to a half-width of 0.1 eV at 1/e of its height. The conductivity is averaged over the axes. The structure is VASP's relaxed one, with no thermal motion, so the temperature enters only by the Fermi function. Spin–orbit coupling, localisation beyond the cell, and a real sample's impurities, voids and surfaces are left out.", "known_error": "It narrowly missed our bar on 93 measured amorphous metals with under 40% of Mn, Fe and Co. It was about 10% low on average, and the root-mean-square error of the logarithm was 26% (32% among films), against 53% for one constant. By a split made afterwards, the 71 that are based on transition metals give 21% against 28%, with 83% of clearly different pairs in the right order, where our bar is 85%. All ten that measure over 300 µΩ cm came out at 0.4 to 0.7 of that. Only one of the 93 held nitrogen, and none was a boride or phosphide of an early transition metal.", "at_300_k_microohm_cm": 173.0, "at_other_broadenings_microohm_cm": {"0.05 eV": 187.0, "0.2 eV": 174.0, "0.4 eV": 171.0}, "notes_on_the_results": {"cautions": ["Among the checked alloys that were calculated at 100 to 200 µΩ cm, one constant did as well as this method (22%), so a small difference from another such alloy may not be real."]}}, "density_of_states": {"method": "Our sums over the same levels, in r²SCAN without spin, by our plane-wave PAW DFT code, each broadened by exp(−x²/s²) with s = 0.15 eV, and counting both spins.", "known_error": "It wasn't checked against measurements. A measured Sommerfeld coefficient is larger than the bare one, by the electrons' coupling to vibrations and spins.", "at_the_fermi_level_per_ev_and_atom": 0.61}, "run_times": ["r²SCAN ground state and Kubo–Greenwood sums in our DFT code (100 atoms): 275 s on 16 vCPUs (AMD EPYC)."]}